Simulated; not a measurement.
{"formula": "MnScAlS4", "space_group": "Imma", "property": "magnetic ground state among collinear orders", "method": {"name": "r²SCAN", "program": "dft", "known_error": "On insulators without a U in our tests, it told rightly whether a magnet has a net moment or is an antiferromagnet in 124 of 135, missed measured ordered moments by 0.4 μB on average, and gave an order to 9 of 22 that really have none. Its competing phases and elements may have used one too. Put on one zero, their energies agreed within 0.13 meV per atom in nine of ten, but about one magnetic run in fifty ended in another state."}, "notes": ["The moments are spins alone, and a site's is that within a sphere whose radius is about 0.4 of its atom's shortest bond."], "caution": "Some of these results are doubtful; see the notes after them.", "values": {"magnetic_order": "antiferromagnetic", "kind_of_order_is_decided_in_this_method": true, "net_moment_μB_per_formula_unit": 0.0, "site_moments_μB": {"Mn": [4.32, -4.32]}, "list_of_orders": [{"order": "the ground state's order (spins opposed in all of the Mn–Mn pairs at 3.65 Å, none at 6.37 Å, all at 7.34 Å and none at 7.36 Å)", "energy_meV_per_magnetic_atom": -19.8}, {"order": "spins opposed in half of the Mn–Mn pairs at 3.65 Å, half at 6.37 Å, half at 7.34 Å and all at 7.36 Å", "energy_meV_per_magnetic_atom": -16.4}, {"order": "spins opposed in none of the Mn–Mn pairs at 3.65 Å, all at 6.37 Å, all at 7.34 Å and none at 7.36 Å", "energy_meV_per_magnetic_atom": -16.0}, {"order": "spins opposed in all of the Mn–Mn pairs at 3.65 Å, half at 6.37 Å, half at 7.34 Å and all at 7.36 Å", "energy_meV_per_magnetic_atom": -15.8}, {"order": "parallel spins", "energy_meV_per_magnetic_atom": 0}]}, "structure": {"cell": {"a": 7.296, "b": 7.363, "c": 10.388}, "sites": [["Mn", "4c", 0.25, 0.25, 0.25], ["Sc", "4a", 0, 0, 0], ["Al", "4e", 0, 0.25, 0.6325], ["S", "8h", 0, 0.0068, 0.2471], ["S", "8i", 0.2477, 0.25, 0.0001]], "relaxed_in": "r²SCAN", "starting_structure": "a calculated one from the Alexandria database"}, "ground_state": {"method": "r²SCAN", "program": "dft", "energy_above_hull_meV_per_atom": 42}, "notes_on_the_results": {"notes": ["By their coarse meshes of k-points, the list's energies can be several meV off.", "Spins are opposed in all of the Mn–Mn pairs at 3.65 Å. The spins form alternating (100) layers, 3.6 Å apart.", "This is the lowest state found from ten collinear starts. The list's distances and energies, per Mn, are from rougher runs with fewer k-points, on the structure relaxed from parallel spins. With the full k-points, and relaxed only where that promised a gain, this state lies 19.9 meV per Mn below parallel spins. Relaxing this order promised next to no gain, so its structure is the one to which the parallel start relaxed. The list leaves out further states, from −13.5 up. In the list, the state at 0 is a metal.", "Without a U, the gap in r²SCAN of a compound with moments on an open d shell can be several times too narrow."]}}